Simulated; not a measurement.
{"material": "amorphous Al₀.₉Ga₀.₁O₁.₅ on InAlAs₂", "family": "amorphous insulators on silicon, germanium and other cubic channels", "design": {"channel": "InAlAs2", "host": "Al", "guest": "Ga", "share": 0.1, "nitrogen": 0}, "what": "one cell of amorphous Al₀.₉Ga₀.₁O₁.₅", "formula": "Al45Ga5O75", "method": "Quenched from the melt with the learned potential PET-MAD, which also gave the vibrations, and relaxed with its cell in r²SCAN (our DFT code). The gap with vibrations is from one snapshot, so its difference from the gap at rest is noisy. A gap is at Γ. It passes over one filled level for every 20 anions, and up to as many empty ones that are spread over fewer than ten atoms. Our DFT code is version 0.2.0, and VASP is version 6.6.1, in our patched build r10. PET-MAD gives forces in two ways, as the gradient of its energy and by a quicker direct prediction, which needn't agree with it. This cell was quenched with the gradient, and the glasses in the method's own check against measurements with the direct forces. The optical permittivity is from r²SCAN in VASP.", "check_against_measurements": {"summary": "This method failed its check, against internal photoemission from one group on 12 channels and photoemission from seven groups on silicon. Between channels, a change in the insulator's conduction edge over the channel's valence edge was 0.68 eV off (root mean square), where 0.5 was allowed and predicting no change gives 0.70. A change of insulator was 0.69 eV off for electrons, against 0.64, and 0.87 for holes, against 0.92. Without silica, both were about twice as far off as predicting no change. Against internal photoemission, the conduction edges of insulators other than silica lay 0.5 eV too low on silicon, on average, and 0.5 eV too high on germanium. Barriers for holes were 0.7 eV too high on average, and Al₂O₃'s and HfO₂'s on silicon 0.9 to 2.3 eV too high. Nine of the alloy channels weren't compared, SiGe among them. The channel's gap, which the barrier for electrons subtracts, is unchecked, as are the density, the permittivity and the bonds.", "properties": {}}, "caveats": ["By our own rule, a cell is partly crystallised if its cations' strongest Bragg peak is over half a perfect crystal's. Glassy ones have 0.15 to 0.4 of it, and some lie between.", "The hybrid's gaps of these glasses can miss those of real films by about 2 eV either way. Silica's is 9.9 eV against a measured 8.9 (Afanas'ev and Stesmans, 2000)."], "quench_ps": 13.8, "partly_crystallised": false, "density_g_cm3": 3.043, "optical_permittivity_zz": 2.672, "gap_ev": {"r2scan": 3.772, "hse06": 4.878, "dielectric_dependent_pbe0": 6.87, "dielectric_dependent_pbe0_with_vibrations": 6.43}, "cations": {"Al": {"anions_around": 4.356, "median_bond_angstrom": 1.798}, "Ga": {"anions_around": 4.0, "median_bond_angstrom": 1.86}}, "largest_force_left_ev_angstrom": 0.023, "structure_from_learned_potential": {"lattice_angstrom": [[11.439, 0.0, 0.0], [0.0, 11.439, 0.0], [0.0, 0.0, 11.439]], "sites_fractional": [["Ga", 0.093, 0.3178, 0.0651], ["O", 0.313, 0.387, 0.319], ["O", 0.1855, 0.3555, 0.9329], ["O", 0.1515, 0.1775, 0.1102], ["O", 0.2213, 0.7816, 0.4012], ["O", 0.3377, 0.9866, 0.5257], ["O", 0.7918, 0.8401, 0.6138], ["Al", 0.2699, 0.7302, 0.7396], ["O", 0.4096, 0.4442, 0.8901], ["O", 0.7109, 0.4303, 0.5795], ["O", 0.3085, 0.1172, 0.2815], ["O", 0.2734, 0.5601, 0.0379], ["O", 0.0946, 0.4512, 0.6164], ["O", 0.5559, 0.6707, 0.2701], ["Al", 0.6423, 0.144, 0.4474], ["O", 0.6243, 0.7849, 0.7991], ["Al", 0.459, 0.2653, 0.0803], ["Al", 0.8382, 0.0718, 0.8882], ["Ga", 0.4925, 0.4858, 0.0246], ["Al", 0.9633, 0.5086, 0.5768], ["O", 0.0168, 0.5497, 0.9497], ["Al", 0.8491, 0.6919, 0.3077], ["Al", 0.2851, 0.2454, 0.3631], ["Al", 0.4341, 0.0544, 0.0007], ["Al", 0.7637, 0.4063, 0.4338], ["Ga", 0.2689, 0.719, 0.041], ["Al", 0.9265, 0.6126, 0.8468], ["O", 0.9339, 0.3483, 0.0619], ["O", 0.3472, 0.2334, 0.505], ["Al", 0.6459, 0.6479, 0.873], ["Al", 0.9707, 0.5032, 0.0888], ["Al", 0.8262, 0.1214, 0.3274], ["O", 0.8052, 0.9239, 0.94], ["O", 0.9111, 0.2293, 0.2483], ["Al", 0.362, 0.9384, 0.6672], ["Ga", 0.9889, 0.2737, 0.3881], ["Al", 0.4403, 0.106, 0.5356], ["O", 0.1724, 0.763, 0.1612], ["O", 0.3172, 0.2924, 0.741], ["O", 0.7093, 0.0468, 0.7846], ["Al", 0.2348, 0.9161, 0.8984], ["O", 0.8727, 0.6033, 0.1619], ["Al", 0.2009, 0.5523, 0.6247], ["O", 0.7931, 0.6467, 0.9237], ["Al", 0.8663, 0.1951, 0.0979], ["O", 0.8452, 0.826, 0.2031], ["Al", 0.0944, 0.0558, 0.0247], ["O", 0.729, 0.2565, 0.3888], ["O", 0.3028, 0.9831, 0.0121], ["O", 0.0005, 0.7423, 0.3232], ["Al", 0.8206, 0.7229, 0.0664], ["Al", 0.3416, 0.3519, 0.5991], ["O", 0.0715, 0.9818, 0.1674], ["Al", 0.2686, 0.4809, 0.186], ["Al", 0.0236, 0.8262, 0.1758], ["O", 0.7558, 0.1753, 0.9826], ["O", 0.5768, 0.9063, 0.5626], ["O", 0.1359, 0.005, 0.3831], ["O", 0.1132, 0.4503, 0.1617], ["Al", 0.0406, 0.029, 0.501], ["O", 0.9614, 0.78, 0.0299], ["O", 0.6777, 0.7965, 0.0719], ["Al", 0.7255, 0.9243, 0.1666], ["Al", 0.2654, 0.9294, 0.4069], ["O", 0.3134, 0.5984, 0.2848], ["O", 0.1057, 0.1109, 0.6091], ["O", 0.8863, 0.5352, 0.7127], ["O", 0.5073, 0.1003, 0.3896], ["Al", 0.3801, 0.5067, 0.3924], ["Al", 0.5856, 0.1164, 0.7298], ["O", 0.7875, 0.0662, 0.1859], ["O", 0.3959, 0.7591, 0.1271], ["O", 0.7358, 0.0243, 0.4175], ["O", 0.0227, 0.8783, 0.5436], ["O", 0.5582, 0.6209, 0.9959], ["Al", 0.9278, 0.7856, 0.6315], ["O", 0.5727, 0.246, 0.815], ["O", 0.2673, 0.7663, 0.8909], ["Al", 0.6802, 0.2892, 0.9212], ["O", 0.2557, 0.5714, 0.7703], ["Al", 0.4606, 0.3452, 0.7887], ["O", 0.5857, 0.3452, 0.0311], ["O", 0.9624, 0.7544, 0.7834], ["Al", 0.6637, 0.9185, 0.8714], ["O", 0.2284, 0.9263, 0.744], ["O", 0.0914, 0.9239, 0.9398], ["O", 0.3947, 0.3985, 0.124], ["Al", 0.9529, 0.8671, 0.8969], ["O", 0.9194, 0.3991, 0.4649], ["Al", 0.7548, 0.457, 0.7274], ["O", 0.5841, 0.1685, 0.5838], ["O", 0.163, 0.1195, 0.8739], ["Al", 0.1512, 0.0941, 0.2517], ["O", 0.5273, 0.5031, 0.4365], ["O", 0.6292, 0.545, 0.7562], ["Al", 0.4566, 0.0256, 0.2606], ["O", 0.4784, 0.404, 0.6493], ["O", 0.1333, 0.2334, 0.3438], ["O", 0.5749, 0.9233, 0.2124], ["O", 0.9543, 0.1142, 0.9958], ["O", 0.3628, 0.9024, 0.294], ["O", 0.4071, 0.7916, 0.6895], ["O", 0.9362, 0.1251, 0.4404], ["O", 0.3057, 0.4874, 0.5313], ["Al", 0.6288, 0.6397, 0.398], ["Al", 0.0807, 0.7523, 0.4614], ["O", 0.5383, 0.9811, 0.9257], ["Al", 0.3003, 0.7572, 0.2612], ["Al", 0.2591, 0.2345, 0.8723], ["O", 0.7763, 0.3681, 0.842], ["Al", 0.7142, 0.8859, 0.4918], ["O", 0.4826, 0.1237, 0.1345], ["O", 0.9459, 0.9993, 0.7909], ["O", 0.9712, 0.6592, 0.5367], ["Al", 0.5642, 0.7838, 0.6517], ["O", 0.7346, 0.7651, 0.3941], ["O", 0.1839, 0.7034, 0.6115], ["Ga", 0.0911, 0.0486, 0.7477], ["Al", 0.574, 0.5117, 0.5933], ["Al", 0.2579, 0.49, 0.9018], ["O", 0.7601, 0.5496, 0.3721], ["O", 0.5891, 0.6634, 0.559], ["Al", 0.5464, 0.769, 0.1573], ["O", 0.3871, 0.2029, 0.9541], ["O", 0.441, 0.0637, 0.7014]]}, "structure_after_r2scan": {"lattice_angstrom": [[11.845, -0.095, -0.004], [-0.095, 11.25, -0.109], [-0.004, -0.109, 11.315]], "sites_fractional": [["Ga", 0.1083, 0.3188, 0.0611], ["O", 0.3105, 0.3868, 0.3175], ["O", 0.2029, 0.3552, 0.9342], ["O", 0.1532, 0.1767, 0.1116], ["O", 0.1985, 0.7827, 0.3926], ["O", 0.3373, 0.983, 0.5257], ["O", 0.7981, 0.8395, 0.6151], ["Al", 0.2843, 0.7144, 0.7403], ["O", 0.4339, 0.4515, 0.897], ["O", 0.708, 0.433, 0.5744], ["O", 0.3064, 0.1196, 0.2833], ["O", 0.2836, 0.5577, 0.0374], ["O", 0.0891, 0.4546, 0.6064], ["O", 0.5592, 0.6598, 0.2537], ["Al", 0.6398, 0.1396, 0.4589], ["O", 0.6199, 0.7866, 0.8018], ["Al", 0.4662, 0.2627, 0.0876], ["Al", 0.8382, 0.067, 0.8845], ["Ga", 0.5111, 0.4884, 0.0405], ["Al", 0.9632, 0.5126, 0.5694], ["O", 0.007, 0.5565, 0.9496], ["Al", 0.8257, 0.6876, 0.2986], ["Al", 0.28, 0.2472, 0.369], ["Al", 0.4381, 0.0511, 0.9926], ["Al", 0.7621, 0.4049, 0.4288], ["Ga", 0.2759, 0.7186, 0.0363], ["Al", 0.9234, 0.6099, 0.8404], ["O", 0.9541, 0.3421, 0.0583], ["O", 0.348, 0.2329, 0.5079], ["Al", 0.649, 0.6528, 0.8741], ["Al", 0.9846, 0.4982, 0.0887], ["Al", 0.8177, 0.1198, 0.3301], ["O", 0.8102, 0.9173, 0.9359], ["O", 0.8988, 0.2338, 0.2479], ["Al", 0.3525, 0.9427, 0.6712], ["Ga", 0.9869, 0.2759, 0.3817], ["Al", 0.4409, 0.1067, 0.5411], ["O", 0.1773, 0.7547, 0.1575], ["O", 0.329, 0.2966, 0.7495], ["O", 0.7147, 0.0475, 0.7902], ["Al", 0.2293, 0.9137, 0.8944], ["O", 0.8861, 0.5885, 0.164], ["Al", 0.2004, 0.5476, 0.6216], ["O", 0.7938, 0.6492, 0.922], ["Al", 0.8752, 0.1988, 0.095], ["O", 0.7709, 0.7782, 0.1776], ["Al", 0.0905, 0.0573, 0.0242], ["O", 0.7242, 0.252, 0.392], ["O", 0.3163, 0.9694, 0.0008], ["O", 0.9741, 0.7673, 0.3043], ["Al", 0.8403, 0.7006, 0.0645], ["Al", 0.3507, 0.3525, 0.6055], ["O", 0.082, 0.9811, 0.1679], ["Al", 0.2773, 0.4811, 0.1852], ["Al", 0.0448, 0.8263, 0.17], ["O", 0.7655, 0.1794, 0.9858], ["O", 0.5827, 0.9106, 0.5733], ["O", 0.1357, 0.0109, 0.3874], ["O", 0.1244, 0.4546, 0.1592], ["Al", 0.0377, 0.0389, 0.501], ["O", 0.9602, 0.7897, 0.0437], ["O", 0.6245, 0.8585, 0.0351], ["Al", 0.7024, 0.9216, 0.1629], ["Al", 0.2565, 0.9291, 0.4108], ["O", 0.3176, 0.6008, 0.2904], ["O", 0.098, 0.1237, 0.6126], ["O", 0.884, 0.5333, 0.7048], ["O", 0.5074, 0.0997, 0.3949], ["Al", 0.38, 0.5052, 0.3951], ["Al", 0.5782, 0.1004, 0.749], ["O", 0.7866, 0.0494, 0.1914], ["O", 0.3942, 0.7591, 0.1284], ["O", 0.7349, 0.0246, 0.428], ["O", 0.0191, 0.8857, 0.5409], ["O", 0.5727, 0.6305, 0.0086], ["Al", 0.9301, 0.7921, 0.6326], ["O", 0.5771, 0.2463, 0.8225], ["O", 0.2593, 0.7611, 0.8856], ["Al", 0.6845, 0.2891, 0.9259], ["O", 0.2717, 0.5548, 0.7661], ["Al", 0.4734, 0.3461, 0.7921], ["O", 0.5934, 0.3428, 0.0424], ["O", 0.9617, 0.7536, 0.7842], ["Al", 0.6598, 0.918, 0.8908], ["O", 0.2216, 0.9378, 0.7424], ["O", 0.0927, 0.9197, 0.9426], ["O", 0.4061, 0.4012, 0.1296], ["Al", 0.9527, 0.8697, 0.8996], ["O", 0.9138, 0.4033, 0.457], ["Al", 0.753, 0.4572, 0.724], ["O", 0.5819, 0.1624, 0.5967], ["O", 0.1634, 0.1211, 0.8806], ["Al", 0.1562, 0.0964, 0.2533], ["O", 0.5233, 0.5023, 0.4338], ["O", 0.6341, 0.5474, 0.7558], ["Al", 0.457, 0.0185, 0.2667], ["O", 0.484, 0.4052, 0.651], ["O", 0.1307, 0.2382, 0.345], ["O", 0.5679, 0.9122, 0.234], ["O", 0.9537, 0.1054, 0.9989], ["O", 0.3548, 0.9005, 0.3006], ["O", 0.4066, 0.7979, 0.6968], ["O", 0.935, 0.1261, 0.4345], ["O", 0.3074, 0.4822, 0.5338], ["Al", 0.6202, 0.6381, 0.3906], ["Al", 0.0568, 0.7666, 0.4388], ["O", 0.5357, 0.0112, 0.8867], ["Al", 0.2981, 0.756, 0.2615], ["Al", 0.2692, 0.2283, 0.8747], ["O", 0.7727, 0.3778, 0.847], ["Al", 0.7138, 0.8849, 0.5009], ["O", 0.4847, 0.1136, 0.1346], ["O", 0.9518, 0.9989, 0.7912], ["O", 0.973, 0.6652, 0.5274], ["Al", 0.5573, 0.7877, 0.6573], ["O", 0.7273, 0.7627, 0.3986], ["O", 0.1947, 0.7003, 0.6208], ["Ga", 0.0925, 0.0513, 0.7482], ["Al", 0.5757, 0.513, 0.5915], ["Al", 0.2863, 0.4824, 0.9011], ["O", 0.7497, 0.5466, 0.3617], ["O", 0.5806, 0.6667, 0.559], ["Al", 0.5428, 0.764, 0.1425], ["O", 0.39, 0.2024, 0.9608], ["O", 0.4295, 0.0717, 0.7018]]}, "run_times": ["r²SCAN and HSE06 on the channel's crystal in our DFT code (8 atoms): 322 s on 16 vCPUs (Intel Xeon).", "melt and quench of the insulator on the channel with PET-MAD, 10 runs (270 atoms): 1,144 to 2,047 s each on 16 vCPUs (AMD EPYC).", "r²SCAN relaxation of the stack in our DFT code, 10 runs (270 atoms): 190 to 489 s each on 16 vCPUs (AMD EPYC, Intel Xeon).", "melt, quench and vibrations of the glass with PET-MAD, on its energy's gradient, 6 runs (125 atoms): 6,760 to 6,919 s each on 4 vCPUs (AMD EPYC).", "r²SCAN relaxation of the glass in our DFT code, 6 runs (125 atoms): 109 to 301 s each on 16 vCPUs (AMD EPYC).", "levels of the glass in our DFT code, once with HSE06 and twice with dielectric-dependent PBE0, 6 runs (125 atoms): 171 to 451 s each on 16 vCPUs (AMD EPYC, Intel Xeon)."]}